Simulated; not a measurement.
{"formula": "BeH2", "space_group": "Ibam", "property": "the thermal expansion, the Grüneisen parameter, and the volume and bulk modulus when warm", "method": {"name": "quasi-harmonic phonons, starting from the crystal as relaxed in r²SCAN", "program": "The DFT code; the learned potential PET-OMAD; the learned potential PET-MAD; the learned potential PET-OMat", "settings": {"functional": "r2SCAN", "axes": false}, "run_in": "r²SCAN", "by_quantity": ["bulk modulus: r²SCAN, Reuss's bound at 300 K", "Grüneisen parameter: r²SCAN, quasi-harmonic to first order, at 300 K", "heat capacity: r²SCAN, quasi-harmonic to first order, at constant pressure, with the electrons' part, if any, at 300 K", "linear thermal expansion: r²SCAN, quasi-harmonic to first order, at 300 K; a mean over directions", "mean linear thermal expansion: r²SCAN, quasi-harmonic to first order; a mean over directions"], "in_general": "Phonons at a few wavevectors are calculated with the crystal pulled and pushed, after relaxing it in the chosen functional. Grüneisen's relation gives the expansion, at the volume of 0 K. Further anharmonicity and magnetic disorder are left out. For 50 simple crystals at 300 K, PBEsol and r²SCAN were typically 5–10% off measurement, and one time in ten a quarter off (Adachi, 2009; Corruccini and Gniewek, 1961; others). The DFT code gives the forces and stresses. Our own scripts take the compliance and the phonons by finite differences, and sum over the modes. Learned potentials, on structures that they relaxed, usually guide the choice of wavevectors and swelling.", "caveats": ["Learned potentials only chose its wavevectors and screened its stability.", "This first-order formula was chosen here over the full quasi-harmonic one because it matched measured expansions better, and this crystal may have been among those compared."]}, "caution": "Some of these results are doubtful; see the notes after them.", "structure": {"cell": {"a": 4.102, "b": 8.953, "c": 7.635}, "sites": [["Be", "4a", 0, 0, 0.25], ["Be", "8j", 0.1225, 0.1681, 0], ["H", "8j", 0.2228, 0.8109, 0], ["H", "16k", 0.2252, 0.0883, 0.1518]], "relaxed_in": "r²SCAN", "starting_structure": "a measured one from the Crystallography Open Database"}, "values": {"mean_linear_thermal_expansion_at_300_K_by_r²SCAN_in_10⁻⁶/K": 12.6, "mean_linear_thermal_expansion_from_300_to_1000_K_by_r²SCAN_in_10⁻⁶/K": 20.4, "mean_Grüneisen_parameter_at_300_K_by_r²SCAN": 0.4, "thermal_pressure_coefficient_at_300_K_by_r²SCAN_in_MPa/K": 0.8, "Reuss_bulk_modulus_at_300_K_by_r²SCAN_in_GPa": "20.6 (and 25.1 at 0 K without vibrations)", "heat_capacity_at_constant_pressure_at_300_K_by_r²SCAN_in_J/(K·mol_of_atoms)": 9.8, "volume_at_300_K_with_vibrations_by_r²SCAN_in_Å³_per_atom": "8.25 (and 7.79 without them)", "mean_linear_thermal_expansion_at_300_K_in_the_full_quasi-harmonic_approximation_by_r²SCAN_in_10⁻⁶/K": 13.0, "share_of_the_positive_part_of_the_expansion_at_300_K_that_modes_with_a_negative_Grüneisen_parameter_cancel_by_r²SCAN_in_%": 0}, "notes_on_the_results": {"notes": ["Thermal expansion, quasi-harmonic to first order, in the DFT code with r²SCAN. The phonons are frozen waves at one special wavevector, in a supercell of 36 atoms, with the crystal pulled and pushed by up to 0.8%. The wavevectors were chosen by the learned potentials PET-OMAD and PET-MAD, which give 14.6 and 19.7 × 10⁻⁶/K for the mean coefficient, on structures that the potentials relaxed and DFT didn't. To judge by them, this set may miss the mean coefficient by 0.9 × 10⁻⁶/K.", "At 300 K the mean linear coefficient is 12.6 × 10⁻⁶/K. The mean coefficient is 4.1 at 100 K, 9.3 at 200 K, 15.6 at 400 K, 18.2 at 500 K, 22.0 at 700 K and 25.2 at 1000 K, and averages 20.4 from 300 to 1000 K. By 1300 K its mean length has changed by over 1.7%, beyond which this first-order theory isn't trusted. At face value, and if the crystal stays solid, it gives 26.8 at 1300 K. The modes and the stiffness are kept as at 0 K, so a real crystal's coefficient usually rises further when hot.", "At 300 K the coefficient is the mean Grüneisen parameter, 0.40, times the heat capacity, 1.97 J/(K cm³), over three times the bulk modulus, 21.1 GPa by Reuss's bound, all at the volume that zero-point motion gives at 0 K. The first two multiply to the thermal pressure coefficient, by which the pressure rises at fixed volume: 0.80 MPa/K. The full quasi-harmonic approximation, which lets the crystal soften as it swells and here, as a simplification, takes each frequency as a straight line in the strain, gives 13.0 × 10⁻⁶/K, and in insulators tends to overshoot.", "The lowest third of the modes, at 325 cm⁻¹ on average and with 73% of their kinetic energy on Be, have a Grüneisen parameter of 0.49, and add 10.7 × 10⁻⁶/K to the mean coefficient. For the middle third (854 cm⁻¹, 80% on H) those are 0.17 and 1.5, and for the highest (1753 cm⁻¹, 93% on H) 0.51 and 0.4. In our test, a finer set of wavevectors typically moved such a parameter by under 0.1, but by up to 0.4, and a frequency by up to 6%. Modes with a negative Grüneisen parameter cancel under 1% of what the rest adds.", "Zero-point motion changes the static crystal's volume by +5.29%, and warming to 300 K by a further +0.58%, which makes 8.25 Å³ per atom. That takes the bulk modulus from the static crystal's 25.1 GPa to 20.6. The heat capacity at 300 K is 9.7 J/(K·mol of atoms) at constant volume, and 9.8 at constant pressure.", "The calculated modes' frequencies follow, in cm⁻¹ at the volume of 0 K, with each one's Grüneisen parameter under an even pressure in brackets. At q = (1/2, 0, 1/2): 2 × 189 (1.14), 2 × 210 (0.49), 2 × 264 (0.56), 2 × 289 (0.31), 2 × 336 (0.42), 2 × 353 (0.24), 2 × 409 (0.40), 2 × 417 (0.38), 2 × 456 (0.36), 2 × 520 (0.13), 2 × 626 (0.10), 2 × 675 (0.08), 2 × 719 (−0.01), 2 × 795 (0.09), 2 × 827 (0.03), 2 × 1134 (0.97), 2 × 1138 (0.95), 2 × 1251 (0.66), 2 × 1264 (0.52), 2 × 1298 (0.65), 2 × 1353 (0.55), 2 × 1911 (0.21), 2 × 1919 (0.22), 2 × 1967 (0.23), 2 × 2000 (0.12), 2 × 2031 (0.08), 2 × 2035 (0.09). Here q is in the reciprocal axes of the conventional cell.", "In DFT the crystal is stable at the wavevectors that were calculated, near the volume that zero-point motion gives it, and hasn't been tested elsewhere. It is stable throughout the zone in the learned potentials PET-OMAD, PET-MAD and PET-OMat, on structures that the potentials relaxed and DFT didn't. Left out are defects, melting and other changes of phase, and any anharmonicity beyond the modes' shift with strain."], "on_the_method": {"caveats": ["For the middle third (854 cm⁻¹, 80% on H) those are 0.17 and 1.5, and for the highest (1753 cm⁻¹, 93% on H) 0.51 and 0.4. In our test, a finer set of wavevectors typically moved such a parameter by under 0.1, but by up to 0.4, and a frequency by up to 6%."]}}, "run_times": {"this_calculation": ["The learned potential PET-OMAD, relaxation, and quasi-harmonic phonons in supercells (18-atom unit cell): 88 s on 4 vCPUs (AMD EPYC).", "The learned potential PET-MAD, relaxation, and quasi-harmonic phonons in supercells (18-atom unit cell): 2.3 min on 4 vCPUs (AMD EPYC).", "The learned potential PET-OMat, relaxation, and quasi-harmonic phonons in supercells (18-atom unit cell): 88 s on 4 vCPUs (AMD EPYC).", "r²SCAN single point, 24 runs (18 atoms, 160 k-points): 4 to 10 s each on 4 vCPUs, summing to 2.4 min.", "r²SCAN single point, 28 runs (36 atoms, 36 k-points): 4 to 11 s each on 16 vCPUs, summing to 3.2 min.", "Together these used 81 vCPU-minutes."]}}